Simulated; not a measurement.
{"formula": "BiAlIrO6", "space_group": "P-31c", "property": "Mössbauer parameters", "of": {"nucleus": "193Ir"}, "method": {"name": "r²SCAN", "program": "dft", "known_error": "These runs use the DFT code's usual PAW data, as the ground state did."}, "notes": ["The hyperfine field rests on the calculated magnetic order, leaves out its orbital and dipolar parts, which can be as large, and isn't given as a value. It has hardly been tested at this nucleus, and may be several times off.", "Spin–orbit coupling is left out, which can move the gradients at and beside Bi and Ir. In our tests it moved some heavy elements' by next to nothing, and Bi's in Bi₂Se₃ by over half.", "The gradients are those of the magnetic state, whose order, uneven filling of the orbitals or slight distortion can give a site a gradient or an asymmetry that the structure's symmetry forbids.", "The gradient at Ir depends on how its open d shell is filled, which spin–orbit coupling, left out here, can change. In our tests on four salts of Fe with nearly degenerate d orbitals, the splittings were mostly 1.6 to 3 times too large.", "The remaining notes are on the crystal's structure and ground state.", "The magnetic orders were compared without spin–orbit coupling, which is strong on Ir, and can change which is lowest.", "r²SCAN can choose the wrong magnetic order, or give one to a crystal that really has none."], "caution": "The crystal's structure or ground state is in some doubt; see the notes after the results.", "values": {"sites": {"Ir": {"isomer_shift_mm_per_s": 0.68, "quadrupole_splitting_mm_per_s": 1.0, "Vzz_1e21_V_per_m2": 6.42, "asymmetry": 0.23, "Vzz_axis": "along c", "contact_hyperfine_field_T": null}}}, "structure": {"cell": {"a": 5.059, "c": 9.834}, "sites": [["Bi", "2b", 0, 0, 0], ["Al", "2c", "1/3", "2/3", 0.25], ["Ir", "2d", "2/3", "1/3", 0.25], ["O", "12i", 0.0043, 0.3724, 0.1434]], "relaxed_in": "r²SCAN", "starting_structure": "a calculated one from the Alexandria database"}, "ground_state": {"method": "r²SCAN", "program": "dft", "energy_above_hull_meV_per_atom": 24, "magnetic_order": "antiferromagnetic"}, "notes_on_the_results": {"notes": ["The parameters are for atoms at rest. Velocities are for the γ ray of 73 keV. The splitting has the sign of eQVzz, for the ground level's tabulated quadrupole moment Q of +751 mb (Stone, IAEA, INDC(NDS)-0833, 2021).", "At Ir the calculation gives a contact hyperfine field of size 74.5 T.", "By Löwdin's projections in the DFT code, Ir's d orbitals hold 6.59 electrons, and dxy + dx²−y² − (dxz + dyz)/2 − dz² is 0.00, with z along the axis of Vzz. These counts move charge from anions to cations, so they compare only between sites with like neighbours, and to about 0.03 electron. A positive imbalance makes Vzz more positive, but uneven p orbitals, which aren't counted, often outweigh it.", "The isomer shift is against Ir metal, from the density at the nucleus by a straight line that is fitted to the measured shifts of 7 sites. So few sites make the known error itself unsure, and five of them are complex ions, which we calculated in salts of our own choice.", "The remaining notes are on the crystal's structure and ground state.", "Without a U, the gap in r²SCAN of a compound with moments on an open d shell can be several times too narrow."]}, "run_times": {"this_property": ["r²SCAN single point with electric field gradients (36 atoms, 90 k-points, spin-polarised): 74 s on 16 vCPUs (Intel Xeon).", "r²SCAN single point (36 atoms, 90 k-points, spin-polarised): 39 s on 16 vCPUs (AMD EPYC).", "Together these used 30 vCPU-minutes."]}}